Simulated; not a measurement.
{"formula": "ZnCoF5", "space_group": "C2/c", "property": "band gap", "method": {"name": "HSE06, without phonons or spin–orbit coupling", "program": "dft", "known_error": "In our tests on 44 magnetic insulators of 3d metals, HSE06 missed the measured gap, mostly an edge of absorption, by 0.7 eV on average, and was usually too wide."}, "notes": ["Whether the gap is direct is judged in the zone of the magnetic cell, which is twice as large as the crystal's primitive cell and folds its bands.", "Excitations within a partly filled d shell can absorb light far below this gap.", "The remaining notes are on the crystal's structure and ground state.", "r²SCAN+U can choose the wrong magnetic order, or give one to a crystal that really has none."], "values": {"band_gap_eV": 3.9, "gap_type": "indirect, but nearly direct", "least_direct_gap_eV": 3.91, "sizes_of_the_largest_moments_within_atomic_spheres_μB": {"Co": 3.17, "F": 0.14}}, "structure": {"cell": {"a": 8.427, "b": 6.114, "c": 7.343, "beta": 116.22}, "sites": [["Zn", "4e", 0, 0.4689, 0.25], ["Co", "4a", 0, 0, 0], ["F", "4e", 0, 0.1224, 0.25], ["F", "8f", 0.0297, 0.3057, 0.9587], ["F", "8f", 0.2399, 0.0445, 0.6351]], "relaxed_in": "r²SCAN+U (U = 2.3 eV on Co)", "starting_structure": "a calculated one from the Materials Project"}, "ground_state": {"method": "r²SCAN+U", "program": "dft", "energy_above_hull_meV_per_atom": 33, "band_gap_eV": 2.17, "magnetic_order": "antiferromagnetic"}, "run_times": {"this_property": ["HSE06 single point with band energies (28 atoms, 24 k-points, bands at 7 k-points, spin-polarised): 89 s on 16 vCPUs (AMD EPYC)."]}}